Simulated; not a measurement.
{"title": "Selective deposition: binding and first reactions of Si(nPr)Cl₃ [trichloro(propyl)silane] on bare TiN(100)", "notation": "A star marks what is bound to the surface. nPr is propyl.", "series": [{"series": "Selective deposition: Si(nPr)Cl₃ [trichloro(propyl)silane] on each surface", "what_changes": "the surface"}, {"series": "Selective deposition: each inhibitor on bare TiN(100)", "what_changes": "the inhibitor"}], "method": {"slab": "The slab was cut from the bulk crystal, with 4 atomic layers. The lowest 2 are held at the bulk's places. For this record DFT relaxed all but the 52 held atoms of the slab's 104 (Ti₅₂N₅₂), in a periodic cell of 10.77 by 10.77 Å at 90° (1.16 nm²) that is 27.5 Å high.", "dft": "Plane-wave PAW DFT, with a cutoff of 510 eV (around which the plane waves fade out), a 3×3 mesh of k-points centred on Γ, Gaussian smearing of 0.2 eV and a dipole correction. Each gas is one molecule in a box, at the same cutoff. Structures were converged on r²SCAN+rVV10's own forces, to 0.03 eV/Å unless a doubt says otherwise, by our optimiser, in which a learned potential only chooses the next point. Each energy is then a single point with a search for lower electronic states, magnetic ones included. The values in optB88-vdW, rev-vdW-DF2 and RPBE are such single points on r²SCAN+rVV10's structures, and not those methods' own minima or saddles. RPBE has no dispersion term, so can put a state that dispersion binds, as it does a large adsorbed molecule, far too high.", "search_for_poses": "Poses of the whole molecule were proposed by the learned potential PET-MAD-S 1.6.0 and another learned potential, from 240 starts and by brief heating. DFT relaxed 6 of the lowest. The bound state is the lowest that stayed whole, of those and of the reactions' own starts, and a lower one may exist.", "search_for_reactions": "The sorts of reaction were chosen by rule, from the molecule's groups and the face's sites. Each was searched with the potential PET-MAD (PET-MAD-S 1.6, learned from r²SCAN without spin), with D3(BJ) added, from many docked starts at a few sites of each kind and from the lowest poses, by climbing from half-made bonds and by driving them. DFT followed the likeliest paths of the likeliest sorts, going by their tops and by how firmly their products are held. A product is its own path's, and a lower one may lie at another site. A saddle has a negative curvature in DFT, and was followed down on both sides. No barrier was searched for between the gas, the bound state and a path's own start. A lower path, or another reaction altogether, may exist.", "warnings": "The optimiser's points go through the program's interface for dynamics, which can warn of a trajectory's energy whenever the search jumps to an unrelated structure. A real change of electronic state at a given structure shows against its single point, and is then listed as a doubt.", "states": "All of these are r²SCAN+rVV10's, unless a key names another method. An atom's number is its place in the cell, and a bonded neighbour is any atom within about 1.3 times the sum of the covalent radii, which at a saddle can be a mere contact. Energies count from the surface before the step, with any arriving gas far away. An imaginary wavenumber is from DFT's curvature along a direction that the optimiser's model gave, so its size is a lower limit. Atoms' moments are Hirshfeld's. Where a molecule has no bound empty level, its LUMO is a state of its box. A d band's centre is taken from 10 eV below the Fermi level to 5 eV above. The dipole is the whole cell's, and is positive where its positive end is on top. Lists of vibrations hold the other atoms still, and so can give a smaller imaginary one. Positions are those of the molecule and the atoms that hold it, with the vacuum along +z."}, "known_errors": ["This method's transition states missed our check against measurements: r²SCAN+rVV10 put 18 of 19, mostly of small molecules on silicon and metals, lower against the gas than experiments do, and was off by 0.38 eV on average (76% of their mean size, or 3.7 decades in a rate at 250 °C), and rev-vdW-DF2 by 0.30 eV (59%). A second check judged r²SCAN+rVV10's mean errors by pass marks that we fixed beforehand. Its measurements are mostly of small molecules, and its desorptions mostly of weakly bound ones, near 200 K. The 55 free-energy barriers to desorption from metals were 22% off, mostly too high, which passes, but is no better than guessing one value for all (rev-vdW-DF2 was 30% off, mostly too low, and misses). Without Au and Ag r²SCAN+rVV10's error is 32%, which would miss. The 31 on bare oxides and graphite were 18% off, which passes (rev-vdW-DF2 was 29% off, and misses). The 20 prefactors of desorption were 1.5 decades off, mostly too high, which only just passes, but is no better than guessing one value for all. The 16 free-energy barriers to a first reaction on metals were 26% off, mostly too low, which misses (rev-vdW-DF2 was 26% off, mostly too low, and misses). The 14 free-energy barriers to a layer's decomposition on metals were 51% off, mostly too high, which misses, and is no better than guessing one value for all (rev-vdW-DF2 was 50% off, and misses). The worst was four times too high, in a perfect layer that left its fragments no free site, and 3 more layers gave no value. The 10 chances that a precursor reacts at a collision were 4.2 decades off, too high in 8, which misses, and is no better than guessing one value for all (rev-vdW-DF2 was 4.0 decades off, too high in 8, and misses). About half of those references are our estimates from the dose that saturates a face, whereas the calculation is for its best site. The 12 chances that H₂ or CH₄ reacts at a collision with a metal were 1.6 decades off, too high in 12, which passes (rev-vdW-DF2 was 1.0 decades off, too high in 10, and passes). The 43 full layers' densities were 27% off, which misses. On metals the outcome was right for 42 of 43 molecules that react on heating, and 18 of 27 that leave whole, which misses. Another 5 of its slowest cases hadn't ended. No rate was checked for a precursor of Mo, Ru or Hf, on a native oxide, or for any precursor on a layer.", "In r²SCAN+rVV10, 39 bound states moved by 0.02 eV on average (1% of the binding), and by 0.2 eV at most. The tops of 34 fastest reactions moved by 0.11 eV (11% of the barrier): four were lower by 0.1 to 0.5 eV, and three were higher, the worst by 0.8 and 1.2 eV. Once a slower reaction's top fell by 0.5 eV, which made it the fastest. Both searches share their potentials and their rules for sites, so they can miss the same path.", "Outside the rates, energies are electronic ones, extrapolated to no smearing, with no zero-point, thermal or entropy terms and no spin–orbit coupling. They hold for this slab and coverage, and the slab's size wasn't varied for this case.", "The face is one ideal slab, without steps, defects or impurities other than any that its description names, and it carries one such molecule in each cell.", "These are calculated steps on ideal slabs, and no forecast of whether or where a film grows, even where the methods agree. A rule that we built on such steps called 22 of 50 published cases of selective deposition rightly (44%), where always saying “no selectivity” gets 25."], "binding": {"value": {"quantity": "adsorption energy, which is negative where it binds. With its sign turned it's the barrier to desorption, if none lies in the way of adsorption", "eV": {"r²SCAN+rVV10": -1.91, "optB88-vdW": -1.82, "rev-vdW-DF2": -1.63, "RPBE": 0.11}, "agreement": "The slab's 3 methods with dispersion agree on the sign, and span 0.28 eV, or 15% of r²SCAN+rVV10's value. RPBE, without dispersion, has the opposite sign to r²SCAN+rVV10."}, "relaxed_poses_above_the_lowest_in_r²SCAN+rVV10_eV": "0.00 (it reacted), 0.07 (it reacted), 0.67, 0.67, 0.71, 1.60. These are the relaxations' own energies, before any search for a lower magnetic state.", "held_by": "1 bond between its Si and the face's N and 3 bonds between its Cl and the face's Ti", "shortest_distances_Å": {"its Si to the face's N": 1.72, "its Cl to the face's Ti": 2.5}, "its_most_stretched_bond": "Si–Cl, by 17%", "states": {"the surface alone": {"bonded_neighbours_Å": {"Ti80": "N67 2.00, N92 2.12, N102 2.12, N93 2.12, N94 2.12", "N92": "Ti80 2.12, Ti83 2.12, Ti84 2.12, Ti79 2.12, Ti58 2.16"}, "bader_charges_e": {"Ti80": 1.84, "N92": -1.78}, "work_function_eV": 2.79, "d_band_centres_from_the_fermi_level_eV": {"Ti80": 0.6}, "dipole_e_Å": -0.14}, "the free molecule": {"bonded_neighbours_Å": {"Si105": "C108 1.85, Cl116 2.04, Cl118 2.04, Cl117 2.04", "Cl116": "Si105 2.04", "Cl117": "Si105 2.04"}, "bader_charges_e": {"Si105": 2.98, "Cl116": -0.78, "Cl117": -0.78}, "homo_lumo_gap_eV": {"r²SCAN+rVV10": 7.27}}, "the bound molecule": {"bonded_neighbours_Å": {"Ti80": "N94 2.03, N67 2.10, N93 2.12, N102 2.14, N92 2.30, Cl117 2.50", "N92": "Si105 1.72, Ti84 2.25, Ti83 2.30, Ti80 2.30, Ti79 2.34", "Si105": "N92 1.72, C108 1.89, Cl116 2.12, Cl118 2.38, Cl117 2.39", "Cl116": "Si105 2.12, Ti79 2.77", "Cl117": "Si105 2.39, Ti80 2.50"}, "bader_charges_e": {"Ti80": 1.87, "N92": -2.1, "Si105": 2.89, "Cl116": -0.79, "Cl117": -0.74, "sum over the atoms from the gas": -0.04}, "work_function_eV": 3.37, "dipole_e_Å": -0.53}}, "vibrations": {"method": "r²SCAN+rVV10, harmonic, with imaginary wavenumbers written as negative", "moving_atoms": "C3H7Cl3NSi", "zero_point_energy_less_the_reactants_eV": 0.02, "wavenumbers_per_cm": [3115, 3097, 3082, 3055, 3011, 2969, 2927, 1511, 1489, 1486, 1447, 1390, 1331, 1330, 1242, 1205, 1066, 1049, 1016, 885, 851, 829, 757, 692, 503, 446, 409, 357, 346, 268, 248, 245, 229, 204, 203, 184, 161, 152, 124, 107, 92, 82, 76, 60, 38]}, "positions_Å": "N67 0.00 10.75 10.26; Ti79 -1.75 8.27 12.33; Ti80 -0.01 10.87 12.35; Ti83 0.84 6.53 12.35; Ti84 2.56 9.12 12.29; N92 0.46 8.71 12.97; N93 2.08 11.20 12.36; N94 -0.42 12.86 12.35; N102 -2.09 10.36 12.34; Si105 0.27 8.67 14.69; C106 4.07 9.42 16.23; C107 2.89 9.19 15.30; C108 1.57 8.93 16.03; H109 4.24 8.55 16.87; H110 3.90 10.29 16.88; H111 4.99 9.61 15.66; H112 2.77 10.08 14.66; H113 3.12 8.33 14.66; H114 1.31 9.78 16.65; H115 1.66 8.04 16.65; Cl116 -1.78 8.26 15.10; Cl117 -0.17 11.01 14.84; Cl118 0.77 6.34 14.84"}, "reactions": [{"sort": "scission of its Si–Cl bond", "equation": "Si(nPr)Cl₃ → Si(nPr)Cl₂* + Cl*", "reacting_bonds": {"where_the_path's_search_began": "with only the ligand brought to a Ti atom bonded to five N", "bonds_to_break": ["Si105–Cl117"], "pairs_that_the_search_drew_together": ["Cl117–Ti80"]}, "outcome": "One saddle was found on the path.", "values": [{"quantity": "barrier, from the bound molecule to the highest saddle", "eV": {"r²SCAN+rVV10": 0.16, "optB88-vdW": 0.15, "rev-vdW-DF2": 0.18, "RPBE": 0.1}, "agreement": "The slab's 3 methods with dispersion span 0.03 eV, or 19% of r²SCAN+rVV10's value."}, {"quantity": "energy of the highest saddle, from the reactants apart", "eV": {"r²SCAN+rVV10": -1.75, "optB88-vdW": -1.67, "rev-vdW-DF2": -1.45, "RPBE": 0.21}, "agreement": "The slab's 3 methods with dispersion agree on the sign, and span 0.30 eV, or 17% of r²SCAN+rVV10's value. RPBE, without dispersion, has the opposite sign to r²SCAN+rVV10."}, {"quantity": "reaction energy with all the products on the surface, from the reactants apart", "eV": {"r²SCAN+rVV10": -2.1, "optB88-vdW": -1.99, "rev-vdW-DF2": -1.76, "RPBE": -0.11}, "agreement": "The slab's 3 methods with dispersion agree on the sign, and span 0.34 eV, or 16% of r²SCAN+rVV10's value. RPBE, without dispersion, has the same sign as r²SCAN+rVV10."}], "notes": ["In the potential, 1 of the 18 paths that were found reached the product with no saddle."], "states": [{"state": "the path's start", "is": "a minimum", "energy_eV": -1.91, "lengths_Å": {"Si105–Cl117": 2.39, "Cl117–Ti80": 2.5}, "bonded_neighbours_Å": {"Ti80": "N94 2.03, N67 2.10, N93 2.12, N102 2.14, N92 2.30, Cl117 2.50", "Si105": "N92 1.72, C108 1.89, Cl116 2.13, Cl118 2.38, Cl117 2.39", "Cl117": "Si105 2.39, Ti80 2.50"}, "bader_charges_e": {"Ti80": 1.87, "Si105": 2.89, "Cl117": -0.74, "sum over the atoms from the gas": -0.04}, "work_function_eV": 3.37, "dipole_e_Å": -0.53, "other_bonds_since_the_reactants": "Ti79–Cl116, Ti83–Cl118 and N92–Si105 formed, and Ti58–N92 parted"}, {"state": "the saddle", "is": "a saddle", "energy_eV": -1.75, "lengths_Å": {"Si105–Cl117": 3.44, "Cl117–Ti80": 2.62}, "imaginary_wavenumber_per_cm": 42, "bonded_neighbours_Å": {"Ti80": "N94 2.01, N67 2.11, N93 2.13, N102 2.14, N92 2.32, Cl117 2.62", "Si105": "N92 1.69, C108 1.85, Cl116 2.10, Cl118 2.14", "Cl117": "Ti80 2.62, Ti81 2.92"}, "bader_charges_e": {"Ti80": 1.87, "Si105": 2.97, "Cl117": -0.75, "sum over the atoms from the gas": -0.03}, "work_function_eV": 3.36, "dipole_e_Å": -0.52, "other_bonds_since_the_reactants": "Ti79–Cl116, Ti81–Cl117, Ti83–Cl118 and N92–Si105 formed, and Ti58–N92 parted"}, {"state": "the path's end", "is": "a minimum", "energy_eV": -2.1, "lengths_Å": {"Si105–Cl117": 4.71, "Cl117–Ti80": 3.86}, "bonded_neighbours_Å": {"Ti80": "N67 2.00, N94 2.01, N93 2.11, N102 2.12, N92 2.27", "Si105": "N92 1.69, C108 1.85, Cl116 2.10, Cl118 2.11", "Cl117": "Ti81 2.37"}, "bader_charges_e": {"Ti80": 1.82, "Si105": 2.98, "Cl117": -0.73, "sum over the atoms from the gas": -0.01}, "work_function_eV": 3.33, "dipole_e_Å": -0.51, "other_bonds_since_the_reactants": "Ti79–Cl116, Ti81–Cl117, Ti83–Cl118 and N92–Si105 formed, and Ti58–N92 parted"}], "vibrations_at_its_top": {"method": "r²SCAN+rVV10, harmonic, with imaginary wavenumbers written as negative", "moving_atoms": "C3H7Cl3NSi", "zero_point_energy_less_the_reactants_eV": 0.01, "wavenumbers_per_cm": [3096, 3092, 3088, 3022, 3020, 3017, 2923, 1493, 1488, 1472, 1432, 1395, 1344, 1322, 1238, 1213, 1069, 1046, 1004, 906, 882, 823, 722, 698, 516, 432, 410, 394, 336, 271, 263, 251, 204, 185, 172, 153, 140, 131, 116, 91, 78, 60, 56, 47, -26]}, "positions_Å": {"the saddle": "N67 0.00 -0.01 10.28; Ti79 -1.78 -2.50 12.31; Ti80 -0.04 0.14 12.39; Ti81 -2.48 1.64 12.31; Ti83 0.85 -4.26 12.30; N92 0.43 -2.06 12.94; N93 2.06 0.44 12.40; N94 -0.39 2.12 12.26; N102 -2.10 -0.44 12.28; Si105 0.27 -2.33 14.60; C106 3.61 -0.65 16.50; C107 2.75 -1.39 15.48; C108 1.26 -1.40 15.86; H109 3.56 -1.13 17.48; H110 3.27 0.38 16.61; H111 4.66 -0.63 16.19; H112 2.87 -0.87 14.52; H113 3.12 -2.41 15.35; H114 0.88 -0.38 15.94; H115 1.11 -1.89 16.82; Cl116 -1.77 -2.49 15.06; Cl117 -1.02 0.85 14.71; Cl118 0.89 -4.35 14.97", "the path's end": "N67 0.00 -0.01 10.25; Ti79 -1.78 -2.50 12.29; Ti80 -0.02 0.11 12.24; Ti81 -2.51 1.65 12.45; Ti83 0.85 -4.27 12.29; N92 0.43 -2.05 12.81; N93 2.07 0.42 12.38; N94 -0.40 2.07 12.35; N102 -2.07 -0.42 12.33; Si105 0.29 -2.20 14.49; C106 3.40 0.23 15.79; C107 2.66 -1.07 15.53; C108 1.14 -0.92 15.54; H109 3.13 0.64 16.77; H110 3.13 0.98 15.04; H111 4.48 0.10 15.77; H112 3.03 -1.48 14.57; H113 2.96 -1.84 16.26; H114 0.84 0.06 15.14; H115 0.74 -0.96 16.56; Cl116 -1.74 -2.31 15.02; Cl117 -2.45 1.63 14.82; Cl118 1.00 -4.10 15.06"}}, {"sort": "a reaction in which its Si–Cl bond parts", "equation": "Si(nPr)Cl₃ → SiC₃H₇Cl₂* + Cl*", "reacting_bonds": {"where_the_path's_search_began": "as in a pose that reacted while it was relaxed", "bonds_to_break": ["Si105–Cl118"], "pairs_that_the_search_drew_together": ["Si105–Ti79", "Cl118–Ti89"]}, "outcome": "One saddle was found on the path.", "doubts": ["Some of these results are doubtful; see the notes after them."], "values": [{"quantity": "barrier, from the bound molecule to the highest saddle", "eV": {"optB88-vdW": 1.25, "rev-vdW-DF2": 1.24, "RPBE": 0.83}}, {"quantity": "energy of the highest saddle, from the reactants apart", "eV": {"r²SCAN+rVV10": -0.55, "optB88-vdW": -0.56, "rev-vdW-DF2": -0.39, "RPBE": 0.94}, "agreement": "The slab's 3 methods with dispersion agree on the sign, and span 0.17 eV, or 31% of r²SCAN+rVV10's value. RPBE, without dispersion, has the opposite sign to r²SCAN+rVV10."}, {"quantity": "reaction energy with all the products on the surface, from the reactants apart", "eV": {"r²SCAN+rVV10": -2.6, "optB88-vdW": -2.52, "rev-vdW-DF2": -2.23, "RPBE": -0.68}, "agreement": "The slab's 3 methods with dispersion agree on the sign, and span 0.37 eV, or 14% of r²SCAN+rVV10's value. RPBE, without dispersion, has the same sign as r²SCAN+rVV10."}], "notes": ["RPBE's values are less sure, since the program warned of the path's start (density in vacuum)."], "states": [{"state": "the saddle", "is": "a saddle", "energy_eV": -0.55, "lengths_Å": {"Si105–Cl118": 2.17, "Si105–Ti79": 3.36, "Cl118–Ti89": 2.69}, "imaginary_wavenumber_per_cm": 133, "bonded_neighbours_Å": {"Ti79": "N66 2.07, N104 2.12, N101 2.12, N92 2.12, N102 2.15, Cl117 2.81", "Ti89": "N76 2.05, N98 2.12, N102 2.12, N97 2.12, N101 2.14, Cl118 2.69", "Si105": "C108 1.88, Cl117 2.13, Cl116 2.17, Cl118 2.17", "Cl118": "Si105 2.17, Ti89 2.69"}, "bader_charges_e": {"Ti79": 1.85, "Ti89": 1.87, "Si105": 2.46, "Cl118": -0.78, "sum over the atoms from the gas": -0.56}, "moments_muB": {"cell": 0.66, "Ti79": 0.04, "Ti89": 0.03, "Si105": 0.25, "Cl118": 0.09}, "work_function_eV": 2.88, "dipole_e_Å": -0.21, "other_bonds_since_the_reactants": "Ti79–Cl117 and Ti80–Cl116 formed"}, {"state": "the path's end", "is": "a minimum", "energy_eV": -2.6, "lengths_Å": {"Si105–Cl118": 3.63, "Si105–Ti79": 2.6, "Cl118–Ti89": 2.36}, "bonded_neighbours_Å": {"Ti79": "N66 2.10, N101 2.10, N102 2.12, N104 2.13, N92 2.15, Si105 2.60", "Ti89": "N102 2.12, N97 2.13, N101 2.13, N98 2.13, N76 2.19, Cl118 2.36", "Si105": "C108 1.88, Cl116 2.19, Cl117 2.23, Ti79 2.60", "Cl118": "Ti89 2.36"}, "bader_charges_e": {"Ti79": 1.83, "Ti89": 1.96, "Si105": 1.63, "Cl118": -0.71, "sum over the atoms from the gas": -1.3}, "work_function_eV": 3.82, "dipole_e_Å": -0.83, "other_bonds_since_the_reactants": "Ti80–Cl116 and Ti83–Cl117 formed"}], "notes_on_the_results": {"doubts": ["The single point of the saddle, whose energy is the one used, lies 0.07 eV below the run that made its structure, so the two are probably in different electronic states."]}}], "other_sorts_that_were_searched": [{"sort": "scission of one of its C–H bonds on the face's metal atoms", "equation": "Si(nPr)Cl₃ → C₃H₆Cl₃Si* + H*, by C–H scission, on the face's metal atoms", "outcome": "The potential ranked it behind those above, so DFT didn't follow it."}, {"sort": "scission of one of its C–H bonds at the face's N", "equation": "Si(nPr)Cl₃ → C₃H₆Cl₃Si* + H*, by C–H scission, with the H going to the face's N", "outcome": "The potential ranked it behind those above, so DFT didn't follow it."}], "rates": {"about": "Rates are by transition-state theory, from each named method's energies on r²SCAN+rVV10's structures, with a value for each temperature. The spread is the range of the methods' logarithms. rev-vdW-DF2 and optB88-vdW are close kin, so their agreement shows little. Gases are ideal, with their translation, rigid rotation, symmetry number and spin. Calculated vibrations are r²SCAN+rVV10's harmonic ones, of the whole molecule and of the surface's light atoms that it engages. A small imaginary one counts as real, and any under 50 cm⁻¹ is raised to that. Every site is taken to cover 0.2 nm², to match the calculated one, to ignore its neighbours and to trap each molecule that strikes it while it's empty. Desorption follows from that by detailed balance. “At once” marks a constant over kT/h, about 10¹³ s⁻¹, where this theory fails and no spread is given. A reaction's rate is how fast an unreacted site is converted for good, if that were its only reaction. A product can fall back until its by-product leaves, or until a further step uses it up, which is assumed to take a second. Only the time that a site spends unreacted is counted, so a rate can exceed that step's. The rate includes the wait for a molecule, so it can't exceed the collisions, and methods that all reach that limit may still differ on the barrier. Tunnelling, other conformers and a weakly bound molecule's free gliding are left out, so the spread isn't the whole error. These are single steps on an ideal face, and not rates of growth.", "celsius": [150, 250, 350, 450], "gas_pressure_Pa": 10, "log10_collisions_with_a_site_per_second": [4.3, 4.2, 4.2, 4.2], "the_whole_molecule": {"vibrations": "calculated", "entropy_of_adsorption_J_per_mol_K_at_250_C_and_1_bar": -205, "desorption": {"log10_prefactor_per_second_at_250_C": 18.7, "log10_rate_constant_per_second": {"r²SCAN+rVV10": [-2.8, 1.3, 4.1, 6.1], "rev-vdW-DF2": [0.6, 4.1, 6.4, 8.1], "optB88-vdW": [-1.7, 2.2, 4.9, 6.7], "spread": [3.4, 2.8, 2.3, 2.0]}}, "log10_share_of_sites_taken_if_it_did_not_react": {"r²SCAN+rVV10": [0.0, 0.0, -0.2, -1.9], "rev-vdW-DF2": [0.0, -0.2, -2.2, -3.9], "optB88-vdW": [0.0, 0.0, -0.7, -2.6], "spread": [0.0, 0.2, 2.0, 2.0]}}, "reactions": [{"equation": "Si(nPr)Cl₃ → Si(nPr)Cl₂* + Cl*", "note": "By r²SCAN+rVV10 at 150 °C its product mostly falls back, so its rate rests on the assumed further step, and would be higher if that is quicker.", "vibrations": "calculated", "over_its_transition_state_from_the_bound_molecule": {"log10_prefactor_per_second_at_250_C": 13.0, "log10_rate_constant_per_second": {"r²SCAN+rVV10": [11.1, 11.5, 11.7, 11.9], "rev-vdW-DF2": [10.9, 11.3, 11.6, 11.8], "optB88-vdW": [11.3, 11.6, 11.8, 12.0], "spread": [0.4, 0.3, 0.2, 0.2]}}, "log10_reverse_rate_constant_per_second": {"r²SCAN+rVV10": [8.1, 9.0, 9.5, 9.9], "rev-vdW-DF2": [8.7, 9.4, 9.9, 10.3], "optB88-vdW": [8.5, 9.2, 9.8, 10.1], "spread": [0.6, 0.4, 0.4, 0.4]}, "log10_rate_of_first_reaching_its_product_per_site_per_second": {"r²SCAN+rVV10": [4.3, 4.2, 4.2, 4.2], "rev-vdW-DF2": [4.3, 4.2, 4.2, 4.2], "optB88-vdW": [4.3, 4.2, 4.2, 4.2], "spread": [0.0, 0.0, 0.0, 0.0]}, "log10_rate_per_site_per_second_if_it_were_the_only_reaction": {"r²SCAN+rVV10": [3.0, 2.5, 1.9, 0.0], "rev-vdW-DF2": [2.2, 1.7, -0.5, -2.4], "optB88-vdW": [2.8, 2.3, 1.3, -0.7], "spread": [0.8, 0.8, 2.4, 2.4]}}, {"equation": "Si(nPr)Cl₃ → SiC₃H₇Cl₂* + Cl*", "vibrations": "calculated", "over_its_transition_state_from_the_bound_molecule": {"log10_prefactor_per_second_at_250_C": 14.0, "log10_rate_constant_per_second": {"rev-vdW-DF2": [-0.6, 2.2, 4.1, 5.5], "optB88-vdW": [-0.8, 2.1, 4.0, 5.4]}}, "log10_reverse_rate_constant_per_second": {"r²SCAN+rVV10": [-11.4, -6.7, -3.5, -1.2], "rev-vdW-DF2": [-9.0, -4.7, -1.9, 0.2], "optB88-vdW": [-10.3, -5.8, -2.8, -0.6], "spread": [2.4, 1.6, 1.4]}, "log10_chance_that_a_colliding_molecule_reacts_before_it_leaves": {"r²SCAN+rVV10": [-0.1, -0.5, -1.5], "rev-vdW-DF2": [-1.2, -1.9, -2.3, -3.0], "optB88-vdW": [0.0, -0.4, -0.9, -1.5]}, "log10_rate_per_site_per_second_if_it_were_the_only_reaction": {"r²SCAN+rVV10": [2.9, 2.7], "rev-vdW-DF2": [-0.6, 1.9, 1.2], "optB88-vdW": [-0.8, 2.1, 3.2, 2.7]}}]}, "run_times": ["placing of the adsorbate's starts, by geometry alone: 5 s on 4 vCPUs (AMD EPYC).", "relaxations with a learned potential, and not DFT, 2 runs (118 atoms): 1 to 27 s each on one shared H100.", "anneals by molecular dynamics, and relaxations with a learned potential, and not DFT, 3 runs (118 atoms): 19 to 58 s each on one shared H100.", "search for poses with the learned potential PET-MAD-S 1.6.0 and D3 (118 atoms): 1,522 s on 16 vCPUs (AMD EPYC).", "r²SCAN+rVV10 relaxation, with the learned potential PET-MAD choosing the steps, 7 runs (104 to 118 atoms): 129 to 615 s each on 16 vCPUs (AMD EPYC).", "r²SCAN+rVV10 single point, with a search for lower electronic states, 8 runs (104 to 118 atoms): 608 to 1,251 s each on 16 vCPUs (AMD EPYC, Intel Xeon).", "r²SCAN+rVV10 relaxation of a molecule in the DFT code, with the learned potential PET-MAD choosing the steps (14 atoms): 34 s on 8 vCPUs (AMD EPYC).", "r²SCAN+rVV10 single point of a molecule in the DFT code, with a search for lower electronic states (14 atoms): 37 s on 8 vCPUs (AMD EPYC).", "search for the step's paths with the learned potential PET-MAD and D3(BJ), 3 runs (118 atoms): 1,670 to 3,196 s each on 16 vCPUs (Intel Xeon).", "r²SCAN+rVV10 search for saddles and their ends in the DFT code, with the learned potential PET-MAD choosing the steps, 2 runs (118 atoms): 6,879 to 9,073 s each on 16 vCPUs (AMD EPYC).", "rev-vdW-DF2 single point of a molecule in the DFT code, with a search for lower electronic states (14 atoms): 22 s on 8 vCPUs (AMD EPYC).", "optB88-vdW single point of a molecule in the DFT code, with a search for lower electronic states (14 atoms): 38 s on 8 vCPUs (AMD EPYC).", "RPBE single point of a molecule in the DFT code, with a search for lower electronic states (14 atoms): 14 s on 8 vCPUs (AMD EPYC).", "rev-vdW-DF2 single point, with a search for lower electronic states, 2 runs (104 to 118 atoms): 355 to 1,204 s each on 16 vCPUs (AMD EPYC, Intel Xeon).", "optB88-vdW single point, with a search for lower electronic states, 2 runs (104 to 118 atoms): 360 to 550 s each on 16 vCPUs (AMD EPYC, Intel Xeon).", "RPBE single point, with a search for lower electronic states, 2 runs (104 to 118 atoms): 293 to 410 s each on 16 vCPUs (AMD EPYC).", "rev-vdW-DF2 single points on 3 structures in the DFT code, with a search for lower electronic states (118 atoms): 1,546 s on 16 vCPUs (AMD EPYC).", "optB88-vdW single points on 3 structures in the DFT code, with a search for lower electronic states (118 atoms): 1,723 s on 16 vCPUs (AMD EPYC).", "RPBE single points on 3 structures in the DFT code, with a search for lower electronic states (118 atoms): 1,861 s on 16 vCPUs (AMD EPYC).", "r²SCAN+rVV10 search for saddles and their ends in the DFT code, with the learned potential PET-MAD choosing the steps (118 atoms): 6,190 s on 32 vCPUs (AMD EPYC).", "rev-vdW-DF2 single points on 3 structures in the DFT code, with a search for lower electronic states (118 atoms): 2,249 s on 32 vCPUs (Intel Xeon).", "optB88-vdW single points on 3 structures in the DFT code, with a search for lower electronic states (118 atoms): 1,083 s on 32 vCPUs (AMD EPYC).", "RPBE single points on 3 structures in the DFT code, with a search for lower electronic states (118 atoms): 711 s on 32 vCPUs (AMD EPYC).", "r²SCAN+rVV10 force constants by finite differences in the DFT code, 11 runs (104 to 118 atoms): 351 to 8,622 s each on 16 vCPUs (AMD EPYC, Intel Xeon).", "r²SCAN+rVV10 force constants by finite differences in the DFT code (14 atoms): 553 s on 8 vCPUs (AMD EPYC)."]}